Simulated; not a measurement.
{"formula": "Au7Bi2", "space_group": "R-3m", "property": "plasma frequency and Fermi velocity", "method": {"name": "r²SCAN", "program": "The DFT code and BoltzTraP2 26.3.1", "known_error": "In our tests on 28 metals, its plasma frequencies missed the measured ones by 13% in the median and were mostly too high, most of all in the magnets Fe and FeSn, at 1.7 and 2.6 times the measured."}, "notes": ["BoltzTraP2 interpolated the bands from 1456 irreducible k-points. The sums over the Fermi surface are at 300 K, without spin–orbit coupling. The plasma frequency is Drude's, unscreened. All electrons are taken to have one mean free path λ, which isn't calculated. Correlations that make electrons heavier are left out."], "structure": {"cell": {"a": 5.625, "c": 41.733}, "sites": [["Au", "3a", 0, 0, 0], ["Au", "6c", 0, 0, 0.1125], ["Au", "6c", 0, 0, 0.2212], ["Au", "9d", 0.5, 0, 0.5], ["Au", "18h", 0.1653, 0.8347, 0.7222], ["Bi", "6c", 0, 0, 0.3531], ["Bi", "6c", 0, 0, 0.4325]], "relaxed_in": "r²SCAN", "starting_structure": "a calculated one from the Alexandria database"}, "values": {"plasma_frequency_eV": 2.49, "rms_fermi_velocity_1e5_m_per_s": 5.3, "resistivity_times_mean_free_path_1e-16_ohm_m2": 44.0, "lowest_plasma_frequency_eV": 2.47, "highest_plasma_frequency_eV": 2.51, "resistivity_times_mean_free_path_along_best_axis_1e-16_ohm_m2": 42.9, "resistivity_times_mean_free_path_along_worst_axis_1e-16_ohm_m2": 46.5}, "ground_state": {"method": "r²SCAN", "program": "dft", "energy_above_hull_meV_per_atom": 47, "magnetic_order": "none"}, "notes_on_the_results": {"notes": ["The plasma frequency is 2.51 eV in the ab plane and 2.47 along c, with a root mean square of 2.49. On their own k-mesh, these sums have 0.18 states per eV and atom at the Fermi level.", "The resistivity times λ is 42.9 × 10⁻¹⁶ Ω m² in the ab plane and 46.5 along c, with a harmonic mean of 44.0.", "The remaining notes are on the crystal's structure and ground state.", "Spin–orbit coupling takes the ground state's density of states at the Fermi level from 0.18 to 0.24 per eV per atom."]}, "run_times": {"this_property": ["r²SCAN single point with band energies, 11 runs (18 atoms, 121 k-points): from 14 s (bands at 32 k-points) to 2.7 min (bands at 485 k-points) on 16 vCPUs, summing to 13 min.", "BoltzTraP2, band interpolation and Boltzmann transport, 5 runs (18 atoms, 6 bands): from 2 s (32 irreducible k-points) to 11 s (1,456 irreducible k-points) on 4 vCPUs (AMD EPYC), summing to 22 s.", "Together these used 3.4 vCPU-hours."]}}